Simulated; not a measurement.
{"formula": "C12H12CaN2O8", "space_group": "P2_1/c", "property": "spin–orbit splittings at the band edges", "method": {"name": "r²SCAN with spin–orbit coupling", "program": "dft", "known_error": "In our tests on 11 semiconductors with no atom heavier than tellurium, r²SCAN's split-off energies were typically 5% under the measured ones (in Carrier and Wei, arXiv:cond-mat/0403409), while its gaps are usually too narrow, and its spin splittings have had only one test against measurement (Sakano et al., arXiv:1205.3005)."}, "notes": ["The bands, and so the gap, were made self-consistent with spin–orbit coupling, with no atom moved.", "The crystal has an inversion, which with time reversal keeps every level twofold, so no band's spins are split.", "Coordinates of k are in the reciprocal axes of the conventional cell.", "The remaining notes are on the crystal's structure and ground state.", "The gap in r²SCAN+rVV10 is typically 20 to 30% too narrow, by our tests."], "values": {"r²SCAN_gap_without_the_coupling_eV": 3.04, "r²SCAN_gap_with_the_coupling_eV": 3.04, "valence_top_at": "near k = (0.17, 0, −0.5)", "conduction_bottom_at": "near k = (0.44, 0, −0.48)", "valence_spin_splitting_meV": 0, "valence_spin_splitting_coefficient_α_eV_Å": 0, "conduction_spin_splitting_meV": 0, "conduction_spin_splitting_coefficient_α_eV_Å": 0}, "structure": {"cell": {"a": 7.77, "b": 9.825, "c": 8.766, "beta": 94.91}, "sites": [["Ca", "2a", 0, 0, 0], ["C", "4e", 0.0897, 0.2065, 0.3138], ["C", "4e", 0.1868, 0.5147, 0.9429], ["C", "4e", 0.1997, 0.1265, 0.4317], ["C", "4e", 0.2775, 0.5825, 0.0618], ["C", "4e", 0.3117, 0.194, 0.5384], ["C", "4e", 0.4025, 0.1232, 0.6541], ["O", "4e", 0.018, 0.1435, 0.2015], ["O", "4e", 0.0753, 0.1681, 0.8372], ["O", "4e", 0.2962, 0.5661, 0.5414], ["O", "4e", 0.4643, 0.5794, 0.2809], ["N", "4e", 0.3818, 0.5131, 0.1665], ["H", "4e", 0.1031, 0.5725, 0.8611], ["H", "4e", 0.2718, 0.6913, 0.0805], ["H", "4e", 0.3266, 0.1968, 0.0331], ["H", "4e", 0.3515, 0.5767, 0.4452], ["H", "4e", 0.38, 0.5162, 0.6113], ["H", "4e", 0.4903, 0.1707, 0.7405]], "relaxed_in": "r²SCAN+rVV10", "starting_structure": "a measured one from the Crystallography Open Database"}, "ground_state": {"method": "r²SCAN+rVV10", "program": "dft", "energy_above_hull_meV_per_atom": 266, "magnetic_order": "none"}, "notes_on_the_results": {"notes": ["Without the coupling, neither edge is a threefold level that lies clear of the other bands, so no split-off energy is given."]}, "run_times": {"this_property": ["r²SCAN single point, 2 runs (70 atoms): 8 s (16 k-points) and 21 s (60 k-points) on 16 vCPUs (AMD EPYC).", "r²SCAN single point with band energies, 3 runs (70 atoms, 16 k-points): from 15 s (bands at 26 k-points) to 30 s (bands at 69 k-points) on 16 vCPUs (AMD EPYC), summing to 63 s.", "r²SCAN+SOC single point with band energies (70 atoms, 16 k-points, with a search for the band edges over many further k-points): 36 s on 16 vCPUs (AMD EPYC).", "Together these used 34 vCPU-minutes."]}}